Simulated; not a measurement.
{"formula": "Zr7Co2Pt2", "space_group": "Imm2", "property": "magnetic ground state among collinear orders", "method": {"name": "r²SCAN", "program": "dft", "known_error": "On metals of V to Ni other than oxides and halides in our tests, it told rightly whether a magnet has a net moment or is an antiferromagnet in 82 of 96, made strong magnets' net moments 14% too large on average, and gave moments to 13 of 22 that have no magnetic order. Its competing phases and elements may have used any of our builds. Put on one zero, their energies agreed within 0.13 meV per atom in nine of ten, but about one magnetic run in fifty ended in another state."}, "notes": ["The values leave out spin–orbit coupling.", "r²SCAN puts the magnetic metals Cr, Fe and Co too low in energy beside many of their compounds, so one that has been made can seem unstable, most of all where that element is among its competing phases."], "structure": {"cell": {"a": 3.378, "b": 13.994, "c": 9.147}, "sites": [["Zr", "2a", 0, 0, 0], ["Zr", "4d", 0, 0.124, 0.3983], ["Zr", "4d", 0, 0.3085, 0.6143], ["Zr", "4d", 0, 0.3705, 0.262], ["Co", "4d", 0, 0.2317, 0.9212], ["Pt", "2a", 0, 0, 0.6374], ["Pt", "2b", 0, 0.5, 0.7426]], "relaxed_in": "r²SCAN", "starting_structure": "a calculated one from the Alexandria database"}, "values": {"magnetic_order": "none", "kind_of_order_is_decided_in_this_method": true, "net_moment_μB_per_formula_unit": 0.0}, "ground_state": {"method": "r²SCAN", "program": "dft", "energy_above_hull_meV_per_atom": 98}, "notes_on_the_results": {"notes": ["No lower state came from starting with parallel or opposed spins."]}}